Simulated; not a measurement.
{"series": "Permittivity and gap: Ruddlesden–Popper Caₙ₊₁TiₙO₃ₙ₊₁, as a (001) film at −2% biaxial strain", "what_changes": "n", "about": "These values are gathered from the members' own records, and the series may have further members that aren't given here. A pair of members is compared in the methods that have both. The methods disagree on it if two put it in opposite orders, each by more than any stated margin, and it's otherwise too close to tell if one is within that margin. Signs are counted likewise. A percentage is null where the mean size is within the margin. Agreement between methods doesn't show that they're right.", "quantities": [{"quantity": "1000 over the static permittivity normal to the film", "methods_and_checks": [{"for": ["1", "2", "3"], "about": "DFT in VASP at 0 K, in small ordered cells, from structures that the learned potential PET-MAD proposed. Each functional has its own relaxations. A ferroelectric cell's permittivity is that of one frozen domain. So a dopant or strain that makes it more polar can lower it here, and yet raise it at room temperature, by bringing the Curie point nearer. No such permittivity has a check against measurements. Of the checks against measurements that bear on such cells, r²SCAN+rVV10 passed 2 and missed 3, as the members' records say."}, {"for": ["∞, the perovskite"], "about": "DFT in VASP at 0 K, in small ordered cells, from structures that the learned potential PET-MAD proposed. Each functional has its own relaxations. A ferroelectric cell's permittivity is that of one frozen domain. So a dopant or strain that makes it more polar can lower it here, and yet raise it at room temperature, by bringing the Curie point nearer. No such permittivity has a check against measurements. Of the checks against measurements that bear on such cells, r²SCAN+rVV10 passed 2 and missed 3, as the members' records say. Undoped CaTiO₃'s permittivity in r²SCAN+rVV10 is about 290 to 590 along its axes, against a measured 170 at room temperature (quoted by Železný and others)."}], "members": [{"member": "1", "r²SCAN+rVV10": 52.0, "PBEsol": 50.1, "LDA": 53.7}, {"member": "2", "note": "By formal charges, its ions' shifts give a polarisation in µC/cm² of 5.2 in r²SCAN+rVV10, 7.3 in PBEsol and 6.8 in the LDA. Its own record lists a doubt.", "r²SCAN+rVV10": 34.2, "PBEsol": 32.6, "LDA": 35.8}, {"member": "3", "note": "Its own record lists a doubt.", "r²SCAN+rVV10": 24.5, "PBEsol": 23.0, "LDA": 26.3}, {"member": "∞, the perovskite", "note": "By formal charges, its ions' shifts give a polarisation in µC/cm² of 13.7 in r²SCAN+rVV10, 15.6 in PBEsol and 9.4 in the LDA. Its own record lists a doubt.", "r²SCAN+rVV10": 13.6, "PBEsol": 17.1, "LDA": 7.1}], "agreement": {"margin": 0.6, "all methods": {"on_each_member's_sign": {"agree": 4, "disagree": 0}, "on_each_pair's_order": {"agree": 6, "disagree": 0}}, "PBEsol against r²SCAN+rVV10": {"on_each_member's_sign": {"agree": 4, "disagree": 0}, "on_each_pair's_order": {"agree": 6, "disagree": 0}, "mean_difference": -0.375, "mean_absolute_difference_as_percent_of_the_mean_size": 6.8, "mean_absolute_difference_in_changes_between_members_as_percent_of_their_mean_size": 13.1}, "LDA against r²SCAN+rVV10": {"on_each_member's_sign": {"agree": 4, "disagree": 0}, "on_each_pair's_order": {"agree": 6, "disagree": 0}, "mean_difference": -0.35, "mean_absolute_difference_as_percent_of_the_mean_size": 9.3, "mean_absolute_difference_in_changes_between_members_as_percent_of_their_mean_size": 20.0}}}, {"quantity": "1000 over the mean static permittivity", "methods_and_checks": [{"for": ["1", "2", "3"], "about": "DFT in VASP at 0 K, in small ordered cells, from structures that the learned potential PET-MAD proposed. Each functional has its own relaxations. A ferroelectric cell's permittivity is that of one frozen domain. So a dopant or strain that makes it more polar can lower it here, and yet raise it at room temperature, by bringing the Curie point nearer. No such permittivity has a check against measurements. Of the checks against measurements that bear on such cells, r²SCAN+rVV10 passed 2 and missed 3, as the members' records say."}, {"for": ["∞, the perovskite"], "about": "DFT in VASP at 0 K, in small ordered cells, from structures that the learned potential PET-MAD proposed. Each functional has its own relaxations. A ferroelectric cell's permittivity is that of one frozen domain. So a dopant or strain that makes it more polar can lower it here, and yet raise it at room temperature, by bringing the Curie point nearer. No such permittivity has a check against measurements. Of the checks against measurements that bear on such cells, r²SCAN+rVV10 passed 2 and missed 3, as the members' records say. Undoped CaTiO₃'s permittivity in r²SCAN+rVV10 is about 290 to 590 along its axes, against a measured 170 at room temperature (quoted by Železný and others)."}], "members": [{"member": "1", "r²SCAN+rVV10": 19.3, "PBEsol": 19.2, "LDA": 22.3}, {"member": "2", "note": "By formal charges, its ions' shifts give a polarisation in µC/cm² of 5.2 in r²SCAN+rVV10, 7.3 in PBEsol and 6.8 in the LDA. Its own record lists a doubt.", "r²SCAN+rVV10": 16.7, "PBEsol": 15.4, "LDA": 18.8}, {"member": "3", "note": "Its own record lists a doubt.", "r²SCAN+rVV10": 14.4, "PBEsol": 12.9, "LDA": 16.5}, {"member": "∞, the perovskite", "note": "By formal charges, its ions' shifts give a polarisation in µC/cm² of 13.7 in r²SCAN+rVV10, 15.6 in PBEsol and 9.4 in the LDA. Its own record lists a doubt.", "r²SCAN+rVV10": 13.7, "PBEsol": 14.1, "LDA": 11.0}], "agreement": {"margin": 0.4, "all methods": {"on_each_member's_sign": {"agree": 4, "disagree": 0}, "on_each_pair's_order": {"agree": 5, "disagree": 1}}, "PBEsol against r²SCAN+rVV10": {"on_each_member's_sign": {"agree": 4, "disagree": 0}, "on_each_pair's_order": {"agree": 5, "disagree": 1}, "mean_difference": -0.625, "mean_absolute_difference_as_percent_of_the_mean_size": 5.1, "mean_absolute_difference_in_changes_between_members_as_percent_of_their_mean_size": 36.1}, "LDA against r²SCAN+rVV10": {"on_each_member's_sign": {"agree": 4, "disagree": 0}, "on_each_pair's_order": {"agree": 6, "disagree": 0}, "mean_difference": 1.13, "mean_absolute_difference_as_percent_of_the_mean_size": 15.4, "mean_absolute_difference_in_changes_between_members_as_percent_of_their_mean_size": 89.5}}}, {"quantity": "the permittivity between fields of ±1 MV/cm normal to the film", "methods_and_checks": ["DFT in VASP at 0 K, in small ordered cells, from structures that the learned potential PET-MAD proposed. Each functional has its own relaxations. Of the checks against measurements that bear on such cells, r²SCAN+rVV10 passed none and missed 1, as the members' records say."], "members": [{"member": "1", "r²SCAN+rVV10": 19.3, "PBEsol": 19.9, "LDA": 18.6}, {"member": "2", "note": "Its own record lists a doubt.", "r²SCAN+rVV10": 29.3, "PBEsol": 30.7, "LDA": 28.0}, {"member": "3", "note": "Its own record lists a doubt.", "r²SCAN+rVV10": 40.7, "PBEsol": 43.1, "LDA": 38.0}, {"member": "∞, the perovskite", "note": "The field switches it in r²SCAN+rVV10 and the LDA. Its own record lists a doubt.", "r²SCAN+rVV10": 296.0, "PBEsol": 68.1, "LDA": 253.0}], "agreement": {"margin": 2.0, "all methods": {"on_each_member's_sign": {"agree": 4, "disagree": 0}, "on_each_pair's_order": {"agree": 6, "disagree": 0}}, "PBEsol against r²SCAN+rVV10": {"on_each_member's_sign": {"agree": 4, "disagree": 0}, "on_each_pair's_order": {"agree": 6, "disagree": 0}, "mean_difference": -55.9, "mean_absolute_difference_as_percent_of_the_mean_size": 60.3, "mean_absolute_difference_in_changes_between_members_as_percent_of_their_mean_size": 82.2}, "LDA against r²SCAN+rVV10": {"on_each_member's_sign": {"agree": 4, "disagree": 0}, "on_each_pair's_order": {"agree": 6, "disagree": 0}, "mean_difference": -11.9, "mean_absolute_difference_as_percent_of_the_mean_size": 12.4, "mean_absolute_difference_in_changes_between_members_as_percent_of_their_mean_size": 15.2}}}, {"quantity": "the gap, in eV", "methods_and_checks": ["DFT in VASP at 0 K, in small ordered cells, from structures that the learned potential PET-MAD proposed. Each functional has its own relaxations, but for the hybrids and any G₀W₀, which are on the r²SCAN+rVV10 structures. Of the checks against measurements that bear on such cells, HSE06 passed 1 and missed none, as the members' records say."], "members": [{"member": "1", "r²SCAN+rVV10": 3.0, "PBEsol": 2.59, "LDA": 2.63, "HSE06": 4.16, "dielectric-dependent hybrid": 4.39}, {"member": "2", "note": "Its own record lists a doubt.", "r²SCAN+rVV10": 2.99, "PBEsol": 2.57, "LDA": 2.56, "HSE06": 4.16, "dielectric-dependent hybrid": 4.26}, {"member": "3", "note": "Its own record lists a doubt.", "r²SCAN+rVV10": 2.89, "PBEsol": 2.46, "LDA": 2.45, "HSE06": 4.05, "dielectric-dependent hybrid": 4.09}, {"member": "∞, the perovskite", "note": "Its own record lists a doubt.", "r²SCAN+rVV10": 3.04, "PBEsol": 2.64, "LDA": 2.53, "HSE06": 4.19, "dielectric-dependent hybrid": 4.13}], "agreement": {"margin": 0.02, "all methods": {"on_each_member's_sign": {"agree": 4, "disagree": 0}, "on_each_pair's_order": {"agree": 3, "disagree": 2, "too_close_to_tell": 1}}, "PBEsol against r²SCAN+rVV10": {"on_each_member's_sign": {"agree": 4, "disagree": 0}, "on_each_pair's_order": {"agree": 5, "disagree": 0, "too_close_to_tell": 1}, "mean_difference": -0.415, "mean_absolute_difference_as_percent_of_the_mean_size": 13.9, "mean_absolute_difference_in_changes_between_members_as_percent_of_their_mean_size": 21.7}, "LDA against r²SCAN+rVV10": {"on_each_member's_sign": {"agree": 4, "disagree": 0}, "on_each_pair's_order": {"agree": 3, "disagree": 2, "too_close_to_tell": 1}, "mean_difference": -0.438, "mean_absolute_difference_as_percent_of_the_mean_size": 14.7, "mean_absolute_difference_in_changes_between_members_as_percent_of_their_mean_size": 93.5}, "HSE06 against r²SCAN+rVV10": {"on_each_member's_sign": {"agree": 4, "disagree": 0}, "on_each_pair's_order": {"agree": 5, "disagree": 0, "too_close_to_tell": 1}, "mean_difference": 1.16, "mean_absolute_difference_as_percent_of_the_mean_size": 38.9, "mean_absolute_difference_in_changes_between_members_as_percent_of_their_mean_size": 13.0}, "dielectric-dependent hybrid against r²SCAN+rVV10": {"on_each_member's_sign": {"agree": 4, "disagree": 0}, "on_each_pair's_order": {"agree": 3, "disagree": 2, "too_close_to_tell": 1}, "mean_difference": 1.24, "mean_absolute_difference_as_percent_of_the_mean_size": 41.5, "mean_absolute_difference_in_changes_between_members_as_percent_of_their_mean_size": 210.9}}}]}